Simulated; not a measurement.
{"formula": "Mg2V2O7", "space_group": "P2_1/c", "property": "point defect", "of": {"defect": "O vacancy", "site": ["O", "4e", 0.2519, 0.1406, 0.6845]}, "method": {"name": "DD-RSH-CAM supercell at one k-point, with the atoms held where r²SCAN left them after a search in PBEsol, and corrected for its size", "program": "VASP 6.6.1, with our DFT code for the band gap and the permittivities, and pydefect 0.10.1 for the correction", "known_error": "Seven anion vacancies' levels were 0.2 eV from measured ones on average."}, "notes": ["VASP then ran DD-RSH-CAM on three of the defect's structures and on the perfect cell, with the atoms held. Those are the states that were stable in r²SCAN or might become so, and the hybrid hasn't tested any other charge. The valence-band top is the perfect cell's highest level, moved by r²SCAN's step from its k-point to the true top, and the gap of 6.7 eV is DD-RSH-CAM's by our DFT code. DD-RSH-CAM's share of exact exchange falls from 100% at short range to 28% at long range, which is the inverse of the crystal's electronic permittivity, and is half way between at 0.3 Å. Where a band edge is made of d levels whose shell isn't full, DD-RSH-CAM's gap can be far too wide: by 1 to 3 eV in the monoxides from MnO to NiO (Liu et al., 2020, J. Phys.: Condens. Matter 32, 015502). In our tests it is 0.7 eV too wide in TiO₂, whose shell is empty, and in LiCoO₂, whose cobalt has no moment, it is 6.5 eV where HSE06 gives 4.2.", "The remaining notes are on the crystal's structure and ground state.", "In our tests on thirteen oxides of pentavalent V, the gap in r²SCAN was from 13% narrower than the measured one to 30% wider, and more often wider."], "caution": "Some of these results are doubtful; see the notes after them.", "values": {"host_band_gap_eV": 6.67, "stable_charges": [2, 1, 0], "further_charges_may_be_stable": true, "transition_levels": [{"charges": "+2/+1", "above_valence_band_eV": 2.77, "below_conduction_band_eV": 3.9}, {"charges": "+1/0", "above_valence_band_eV": 5.35, "below_conduction_band_eV": 1.32}]}, "structure": {"cell": {"a": 6.602, "b": 8.388, "c": 9.457, "beta": 100.71}, "sites": [["Mg", "4e", 0.1469, 0.1215, 0.4637], ["Mg", "4e", 0.3077, 0.1105, 0.1811], ["V", "4e", 0.1931, 0.02, 0.8143], ["V", "4e", 0.3595, 0.7419, 0.0308], ["O", "4e", 0.0288, 0.0781, 0.2472], ["O", "4e", 0.149, 0.6216, 0.9956], ["O", "4e", 0.1718, 0.1309, 0.9598], ["O", "4e", 0.2519, 0.1406, 0.6845], ["O", "4e", 0.3226, 0.6278, 0.652], ["O", "4e", 0.3917, 0.6297, 0.3767], ["O", "4e", 0.4295, 0.1307, 0.399]], "relaxed_in": "r²SCAN", "starting_structure": "a measured one from the Crystallography Open Database"}, "ground_state": {"method": "r²SCAN", "program": "our DFT code", "energy_above_hull_meV_per_atom": 0, "magnetic_order": "none"}, "notes_on_the_results": {"notes": ["Charges from +2 to 0 were calculated, in a supercell of 88 atoms whose images lie 10.5 Å apart. There, at one mean-value k-point, away from Γ, VASP relaxed nine defect structures with PBEsol, and then, with r²SCAN, the best at each charge that the defect held. A relaxation stops, often at its first step in the second functional, once it is predicted to gain under 4 meV more in the first or 8 meV in the second, and that gain is counted. One that runs out of steps may have up to 50 meV left. The size correction (after Kumagai and Oba) uses a static permittivity of 7.2 to 9.2 by axis. Of three sites it is on the one that is lowest at a charge of +2, by 0.90 and 0.94 eV in PBEsol. Its other charges were started only there, and on another site its levels may differ. Of the seven sites that O has, only three were calculated.", "As the Fermi level rises through the gap, the defect's charge goes from +2 to +1, then 0. (+2/+1) lies 2.77 eV above the valence-band top and 3.90 eV below the conduction-band bottom. (+1/0) lies 5.35 eV above the valence-band top and 1.32 eV below the conduction-band bottom. No negative state was found to be stable in the gap.", "Counting from the valence-band top, the study from r²SCAN's energies, in HSE06's gap of 4.8 eV, has (+2/+1) at 2.49 eV; (+1/0) at 3.58 eV. That puts (+2/+1) 2.29 eV and (+1/0) 1.20 eV below HSE06's conduction-band bottom.", "At a charge of +2, one O atom nearby moves 2.7 Å, into the empty site (so that the vacancy is then on that atom's site), and then has 1 V at 1.66 Å. At a charge of +1, with one unpaired electron and 88% of the atoms' spin on one V, one O atom nearby moves 2.8 Å, into the empty site (so that the vacancy is then on that atom's site), and then has 1 V at 1.70 Å and 1 Mg at 2.06 Å. At a charge of 0, one O atom nearby moves 2.9 Å, into the empty site (so that the vacancy is then on that atom's site), and then has 1 V at 1.72 Å and 2 Mg at 2.04 to 2.08 Å.", "At a charge of +2, DD-RSH-CAM leaves a force of 2.0 eV/Å, net of any in the perfect cell, on an atom, so that state might gain up to some tenths of an eV by relaxing.", "No run was made at a negative charge, since the search stops where PBEsol shows no level of the defect's own for more electrons, so such a state isn't ruled out.", "At a charge of +2, +1 and 0 the vacancy has moved from the site that is named to a neighbouring one, which may be of another kind. Only the nearest neighbours are listed, so longer bonds may be left out."]}, "run_times": {"this_property": ["Our DFT code, r²SCAN DFPT permittivity and Born charges with their ground state (44 atoms, 24 k-points, further k-points of its own for the field's response): 33 s on 16 vCPUs (AMD EPYC).", "Our DFT code, RPA@r²SCAN dielectric matrix at one q-point with its ground state (44 atoms, 2 k-points, 2,147 empty bands, 100 eV screening cutoff): 2.6 min on 16 vCPUs (AMD EPYC).", "Our DFT code, DD-RSH-CAM single point (44 atoms, 12 k-points): 3.4 min on 16 vCPUs (AMD EPYC).", "Our DFT code, DD-RSH-CAM's screened stand-in single point with band energies (44 atoms, 12 k-points, bands at 3 k-points): 4.7 min on 16 vCPUs (AMD EPYC).", "Our DFT code, r²SCAN single point (44 atoms, 24 k-points): 8 s on 16 vCPUs (AMD EPYC).", "Our DFT code, HSE06 single point with band energies (44 atoms, 12 k-points, bands at 3 k-points): 3.8 min on 16 vCPUs (AMD EPYC).", "Our DFT code, r²SCAN single point with band energies (44 atoms, 36 k-points, bands at 4 k-points): 12 s on 16 vCPUs (AMD EPYC).", "Our DFT code, r²SCAN DFPT Γ-point phonons, permittivity and Born charges with their ground state (44 atoms, 24 k-points, further k-points of its own for the field's response): 3.5 min on 16 vCPUs (AMD EPYC).", "pydefect, finite-size charge corrections, 10 runs: 2 to 3 s each on 4 vCPUs, summing to 24 s.", "Its runs, timed or not, include those on the perfect crystal, and the semilocal search for the defect's structures."]}}